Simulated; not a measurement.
{"material": "NiSi on 3C-SiC(110)", "family": "contacts to silicon carbide", "design": {"semiconductor": "3C-SiC", "face": "(110)", "contact": "NiSi"}, "name": "NiSi on 3C-SiC(110)", "semiconductor": "3C-SiC", "semiconductor_face": "(110)", "contact": "NiSi", "contact_structure": "MnP type", "contact_space_group": "Pnma", "spin": "none, so any magnetic order is left out", "terminating_element": null, "segregated_element": null, "method": "Periodic cells of alternating semiconductor and contact, each with two interfaces and its own orientation of the contact, which takes the strain. The learned potential PET-MAD chose each cell's endings and arrangement. Our DFT code then relaxed all but the semiconductor's middle in r²SCAN (PAW, 480 eV). A barrier joins r²SCAN's Fermi level to the bulk's HSE06 band edges through the electrostatic potential in that middle, with spin–orbit coupling in the valence edge. It and the interface energy are means of the cell's two interfaces. The interface energy is against the bulk semiconductor and the strained contact, whose strain energy is the learned potential's, at the chemical potentials given, which are in the middle of any range that is left free, and against the pure element for any added atoms. That with no reservoir has each cell at the potentials that favour it least, of those that the two crystals allow. A relaxation has settled once its forces are under 0.12 eV/Å and the next step promises under 0.03 eV, or once they are under 0.35 eV/Å and two steps have gained under 0.03 eV.", "check_against_measurements": {"summary": "This method failed its comparison with measurements on such contacts. Against 8 published barriers of cleanly laid or reacted contacts on bare 6H-SiC, it was 0.39 eV off (root mean square), and 0.18 eV too high on average. Seven more, on oxygen-covered 3C-SiC, were 0.71 eV too low. Over all 15, the difference between two contacts was 0.51 eV off, which is worse than the 0.41 eV of predicting none, and had the right sign in only 12 of 23 pairs that differ by 0.2 eV or more. Most compounds, and interface energies, are unchecked. The calculated gaps are 0.11 to 0.14 eV under the measured ones in Hara's thesis (Kyoto University). So these values are this method's, and aren't known to be a real contact's.", "properties": {}}, "notes": ["with one cell, the barrier is that of the arrangement found, and another search could give a different one", "every interface is clean and at 0 K; the search lets the outer 3 to 4 Å of each crystal mix, which for a reactive metal can take up most or all of the contact, as that may be only 11 Å thick", "the search is short and can miss the lowest arrangement, and the barriers have no image lowering or band bending", "the k-mesh is shifted to leave out the zone's centre, so states at a band's very edge aren't sampled; a negative barrier means that the Fermi level lies in the band, and its size is rough", "VASP supplied the band edges' small steps from the k-mesh to the true extrema, and the spin–orbit shift"], "electron_barrier_eV": 0.76, "hole_barrier_eV": 1.46, "hse06_band_gap_eV": 2.22, "interface_energy_J_per_m2": 2.38, "interface_energy_with_no_reservoir_J_per_m2": 2.43, "values_are": "means over the cells", "cells_without_a_result": 0, "barrier_standard_error_eV": 0.27, "barrier_standard_error_is": "from the 0.27 eV by which such a contact's cells usually scatter", "chemical_potentials_against_the_elements_eV": {"Si": -0.36, "C": -0.36, "Ni": -0.6}, "cells": [{"contact_face": "(001)", "contact_strains_percent": [6.2, -1.6], "area_angstrom2": 53.6, "formula": "C54Ni31Si86", "electron_barrier_eV": 0.76, "hole_barrier_eV": 1.46, "interface_energy_J_per_m2": 2.38, "k_mesh": [4, 4, 1], "largest_force_eV_per_angstrom": 0.095, "relaxation_settled": true, "thickest_mixed_layer_angstrom": 0.0, "contact_atoms": 61, "contact_atoms_over_3.6_angstrom_from_the_semiconductors": 40, "structure_from_the_learned_potential": {"lattice_angstrom": [[6.157, 0.0, 0.0], [0.0, 8.707, 0.0], [-0.703, -2.943, 35.426]], "species": ["Ni", "Ni", "Ni", "Si", "Si", "Si", "Si", "Si", "Si", "Ni", "Ni", "Si", "Si", "Ni", "Ni", "Ni", "Si", "Ni", "Si", "Si", "C", "Si", "C", "Si", "Si", "C", "C", "C", "Si", "Si", "C", "Si", "Si", "C", "Si", "C", "Si", "C", "Si", "C", "Si", "C", "Si", "C", "Si", "C", "Si", "C", "Si", "C", "Si", "C", "Si", "C", "Si", "C", "Si", "C", "Si", "C", "Si", "C", "Si", "C", "Si", "C", "Si", "C", "Si", "C", "Si", "C", "Si", "C", "Si", "C", "Si", "C", "Si", "C", "Si", "C", "Si", "C", "Si", "C", "Si", "C", "Si", "C", "Si", "C", "Si", "C", "Si", "C", "Si", "Si", "C", "C", "Si", "Si", "C", "C", "C", "Si", "Si", "C", "C", "C", "Si", "Si", "Si", "C", "C", "Si", "Si", "C", "Si", "C", "Si", "Si", "C", "C", "C", "C", "Si", "Si", "Ni", "Si", "Si", "Ni", "Ni", "Ni", "Si", "Ni", "Ni", "Si", "Si", "Si", "Ni", "Si", "Si", "Si", "Ni", "Ni", "Ni", "Ni", "Ni", "Ni", "Si", "Si", "Si", "Si", "Si", "Si", "Ni", "Ni", "Ni", "Ni", "Ni", "Ni", "Si", "Si", "Si", "Si", "Si", "Si", "Ni", "Ni", "Ni"], "cartesian_positions_angstrom": [[5.9, 3.506, -13.11], [3.772, 6.467, -13.0], [1.766, 0.62, -12.997], [6.141, 5.894, -12.61], [4.016, 0.066, -12.617], [2.025, 2.986, -12.588], [4.527, 2.575, -11.543], [0.268, 8.338, -11.49], [2.319, 5.419, -11.391], [4.634, 4.842, -11.286], [0.637, 1.939, -11.054], [4.336, 7.022, -10.709], [2.358, 0.682, -10.44], [2.648, 3.386, -10.445], [4.614, 0.682, -10.432], [0.384, 6.231, -10.321], [0.225, 3.994, -10.078], [3.2, 7.86, -9.007], [4.576, 2.105, -8.49], [1.532, 2.189, -8.44], [3.065, 3.2, -8.464], [1.467, 6.668, -8.409], [6.12, 3.206, -8.408], [5.083, 6.791, -8.333], [3.112, 4.382, -7.043], [4.684, 5.478, -6.98], [1.552, 5.457, -6.962], [1.48, 1.048, -6.932], [3.038, -0.008, -6.932], [0.015, 4.351, -6.934], [4.6, 1.065, -6.899], [6.106, 8.659, -6.871], [4.619, 6.52, -5.389], [3.083, 3.299, -5.427], [4.611, 2.19, -5.39], [3.075, 7.604, -5.394], [1.546, 6.517, -5.387], [6.16, 3.275, -5.386], [1.538, 2.188, -5.399], [6.16, 7.592, -5.349], [0.0, 0.0, -3.848], [4.618, 5.442, -3.848], [0.0, 4.354, -3.848], [4.618, 1.088, -3.848], [3.079, 0.0, -3.848], [1.539, 5.442, -3.848], [3.079, 4.354, -3.848], [1.539, 1.088, -3.848], [1.539, 2.177, -2.309], [0.0, 7.619, -2.309], [1.539, 6.531, -2.309], [0.0, 3.265, -2.309], [4.618, 2.177, -2.309], [3.079, 7.619, -2.309], [4.618, 6.531, -2.309], [3.079, 3.265, -2.309], [3.079, 4.354, -0.77], [1.539, 1.088, -0.77], [3.079, 0.0, -0.77], [1.539, 5.442, -0.77], [6.157, 4.354, -0.77], [4.618, 1.088, -0.77], [6.157, 0.0, -0.77], [4.618, 5.442, -0.77], [4.618, 6.531, 0.77], [3.079, 3.265, 0.77], [4.618, 2.177, 0.77], [3.079, 7.619, 0.77], [1.539, 6.531, 0.77], [0.0, 3.265, 0.77], [1.539, 2.177, 0.77], [0.0, 7.619, 0.77], [0.0, 0.0, 2.309], [4.618, 5.442, 2.309], [0.0, 4.354, 2.309], [4.618, 1.088, 2.309], [3.079, 0.0, 2.309], [1.539, 5.442, 2.309], [3.079, 4.354, 2.309], [1.539, 1.088, 2.309], [1.539, 2.177, 3.848], [0.0, 7.619, 3.848], [1.539, 6.531, 3.848], [0.0, 3.265, 3.848], [4.618, 2.177, 3.848], [3.079, 7.619, 3.848], [4.618, 6.531, 3.848], [3.079, 3.265, 3.848], [3.079, 4.354, 5.386], [1.538, 1.087, 5.384], [3.079, -0.0, 5.386], [1.539, 5.442, 5.391], [0.0, 4.353, 5.396], [4.618, 1.09, 5.394], [-0.001, -0.001, 5.393], [4.618, 5.44, 5.388], [1.536, 2.176, 6.92], [4.62, 6.529, 6.929], [3.079, 7.615, 6.919], [3.078, 3.263, 6.921], [1.536, 6.527, 6.938], [4.621, 2.175, 6.942], [-0.001, 7.618, 6.936], [6.156, 3.268, 6.946], [1.54, 1.08, 8.446], [3.074, 4.358, 8.45], [3.088, 0.0, 8.452], [4.616, 5.442, 8.474], [1.529, 5.441, 8.485], [4.627, 1.09, 8.487], [0.001, -0.006, 8.486], [6.152, 4.352, 8.502], [1.52, 2.179, 9.965], [3.077, 7.594, 9.967], [3.079, 3.235, 9.965], [4.637, 6.536, 10.012], [1.541, 6.532, 10.046], [6.155, 7.621, 10.048], [4.613, 2.158, 10.071], [0.006, 3.267, 10.07], [3.12, 4.391, 11.389], [2.99, 0.011, 11.461], [1.465, 1.111, 11.468], [4.684, 5.368, 11.515], [1.622, 5.467, 11.573], [4.498, 1.077, 11.58], [6.068, 0.029, 11.616], [0.099, 4.346, 11.67], [2.318, 6.92, 12.868], [1.639, 2.177, 13.001], [4.586, 6.133, 13.21], [2.087, 4.367, 13.358], [3.998, 1.863, 13.46], [5.969, 7.812, 13.748], [3.778, 8.272, 13.956], [6.104, 3.364, 13.984], [1.873, 0.544, 14.543], [3.976, 3.751, 14.646], [5.816, 1.182, 14.744], [1.444, 7.018, 14.92], [3.28, 5.772, 15.154], [1.289, 4.335, 15.578], [3.367, 1.552, 15.856], [5.291, 7.182, 15.913], [5.259, 4.822, 16.324], [3.09, 7.922, 16.373], [1.002, 2.115, 16.357], [3.079, 3.554, 16.916], [5.155, 0.612, 17.024], [1.118, 6.277, 17.004], [3.432, 5.84, 17.53], [5.388, 2.921, 17.56], [1.278, 0.075, 17.473], [5.879, 5.382, 18.541], [1.756, 2.564, 18.527], [3.803, 8.347, 18.573], [6.123, 7.772, 19.007], [2.018, 4.883, 19.048], [4.031, 1.977, 19.072], [4.087, 6.326, 19.672], [6.106, 3.421, 19.732], [1.998, 0.55, 19.689], [3.792, 3.973, 20.208], [5.875, 1.073, 20.15], [1.744, 6.881, 20.181], [5.439, 7.286, 21.218], [1.325, 4.413, 21.249], [3.348, 1.502, 21.282], [5.192, 4.953, 21.687], [1.065, 2.056, 21.721], [3.137, 7.847, 21.656]]}, "structure_relaxed_in_r2scan": {"lattice_angstrom": [[6.157, 0.0, 0.0], [0.0, 8.707, 0.0], [-0.703, -2.944, 35.441]], "species": ["Ni", "Ni", "Ni", "Si", "Si", "Si", "Si", "Si", "Si", "Ni", "Ni", "Si", "Si", "Ni", "Ni", "Ni", "Si", "Ni", "Si", "Si", "C", "Si", "C", "Si", "Si", "C", "C", "C", "Si", "Si", "C", "Si", "Si", "C", "Si", "C", "Si", "C", "Si", "C", "Si", "C", "Si", "C", "Si", "C", "Si", "C", "Si", "C", "Si", "C", "Si", "C", "Si", "C", "Si", "C", "Si", "C", "Si", "C", "Si", "C", "Si", "C", "Si", "C", "Si", "C", "Si", "C", "Si", "C", "Si", "C", "Si", "C", "Si", "C", "Si", "C", "Si", "C", "Si", "C", "Si", "C", "Si", "C", "Si", "C", "Si", "C", "Si", "C", "Si", "Si", "C", "C", "Si", "Si", "C", "C", "C", "Si", "Si", "C", "C", "C", "Si", "Si", "Si", "C", "C", "Si", "Si", "C", "Si", "C", "Si", "Si", "C", "C", "C", "C", "Si", "Si", "Ni", "Si", "Si", "Ni", "Ni", "Ni", "Si", "Ni", "Ni", "Si", "Si", "Si", "Ni", "Si", "Si", "Si", "Ni", "Ni", "Ni", "Ni", "Ni", "Ni", "Si", "Si", "Si", "Si", "Si", "Si", "Ni", "Ni", "Ni", "Ni", "Ni", "Ni", "Si", "Si", "Si", "Si", "Si", "Si", "Ni", "Ni", "Ni"], "cartesian_positions_angstrom": [[5.888, 3.452, -13.092], [3.785, 6.443, -13.012], [1.761, 0.598, -12.993], [6.138, 5.885, -12.59], [3.999, 0.037, -12.595], [2.007, 2.962, -12.579], [4.487, 2.541, -11.515], [0.261, 8.338, -11.5], [2.321, 5.403, -11.432], [4.644, 4.812, -11.307], [0.635, 1.934, -11.025], [4.303, 6.951, -10.701], [2.393, 0.706, -10.473], [2.616, 3.416, -10.436], [4.641, 0.625, -10.395], [0.371, 6.255, -10.316], [0.223, 3.998, -10.075], [3.163, 7.829, -9.032], [4.577, 2.098, -8.486], [1.521, 2.196, -8.433], [3.061, 3.183, -8.449], [1.469, 6.63, -8.4], [6.113, 3.222, -8.402], [5.086, 6.804, -8.323], [3.114, 4.38, -7.038], [4.682, 5.49, -6.98], [1.546, 5.455, -6.948], [1.482, 1.039, -6.944], [3.05, -0.016, -6.952], [0.007, 4.354, -6.921], [4.603, 1.07, -6.895], [6.098, 8.655, -6.876], [4.618, 6.524, -5.383], [3.084, 3.297, -5.427], [4.612, 2.19, -5.388], [3.077, 7.61, -5.395], [1.548, 6.523, -5.376], [6.159, 3.273, -5.383], [1.536, 2.186, -5.403], [6.159, 7.596, -5.343], [0.0, 0.0, -3.848], [4.618, 5.442, -3.848], [0.0, 4.354, -3.848], [4.618, 1.088, -3.848], [3.079, 0.0, -3.848], [1.539, 5.442, -3.848], [3.079, 4.354, -3.848], [1.539, 1.088, -3.848], [1.539, 2.177, -2.309], [0.0, 7.619, -2.309], [1.539, 6.531, -2.309], [0.0, 3.265, -2.309], [4.618, 2.177, -2.309], [3.079, 7.619, -2.309], [4.618, 6.531, -2.309], [3.079, 3.265, -2.309], [3.079, 4.354, -0.77], [1.539, 1.088, -0.77], [3.079, 0.0, -0.77], [1.539, 5.442, -0.77], [6.157, 4.354, -0.77], [4.618, 1.088, -0.77], [6.157, 0.0, -0.77], [4.618, 5.442, -0.77], [4.618, 6.531, 0.77], [3.079, 3.265, 0.77], [4.618, 2.177, 0.77], [3.079, 7.619, 0.77], [1.539, 6.531, 0.77], [0.0, 3.265, 0.77], [1.539, 2.177, 0.77], [0.0, 7.619, 0.77], [0.0, 0.0, 2.309], [4.618, 5.442, 2.309], [0.0, 4.354, 2.309], [4.618, 1.088, 2.309], [3.079, 0.0, 2.309], [1.539, 5.442, 2.309], [3.079, 4.354, 2.309], [1.539, 1.088, 2.309], [1.539, 2.177, 3.848], [0.0, 7.619, 3.848], [1.539, 6.531, 3.848], [0.0, 3.265, 3.848], [4.618, 2.177, 3.848], [3.079, 7.619, 3.848], [4.618, 6.531, 3.848], [3.079, 3.265, 3.848], [3.08, 4.354, 5.386], [1.539, 1.089, 5.383], [3.08, 0.001, 5.384], [1.54, 5.444, 5.392], [0.002, 4.353, 5.397], [4.62, 1.092, 5.393], [0.0, -0.0, 5.392], [4.62, 5.442, 5.389], [1.54, 2.178, 6.919], [4.621, 6.532, 6.927], [3.081, 7.62, 6.917], [3.081, 3.266, 6.921], [1.538, 6.53, 6.938], [4.624, 2.178, 6.941], [0.002, 7.62, 6.936], [6.159, 3.269, 6.949], [1.543, 1.088, 8.447], [3.076, 4.362, 8.448], [3.092, 0.007, 8.445], [4.619, 5.443, 8.471], [1.532, 5.444, 8.487], [4.633, 1.096, 8.487], [0.006, -0.002, 8.485], [6.155, 4.356, 8.504], [1.519, 2.186, 9.965], [3.084, 7.6, 9.951], [3.081, 3.241, 9.963], [4.644, 6.544, 9.996], [1.549, 6.538, 10.043], [6.162, 7.626, 10.042], [4.612, 2.161, 10.071], [0.005, 3.278, 10.082], [3.133, 4.385, 11.393], [2.98, 0.008, 11.444], [1.463, 1.117, 11.468], [4.688, 5.384, 11.518], [1.642, 5.488, 11.589], [4.498, 1.064, 11.58], [6.083, 0.016, 11.627], [0.104, 4.372, 11.677], [2.203, 7.036, 12.908], [1.655, 2.15, 13.007], [4.386, 6.253, 13.115], [2.106, 4.362, 13.353], [3.978, 1.94, 13.437], [5.939, 7.792, 13.732], [3.788, 8.377, 13.925], [6.129, 3.347, 13.991], [1.85, 0.497, 14.542], [3.984, 3.767, 14.672], [5.791, 1.193, 14.703], [1.394, 6.974, 14.954], [3.3, 5.799, 15.126], [1.289, 4.309, 15.584], [3.36, 1.536, 15.837], [5.241, 7.138, 15.864], [5.247, 4.817, 16.328], [3.059, 7.904, 16.384], [1.014, 2.046, 16.334], [3.071, 3.53, 16.93], [5.149, 0.566, 16.994], [1.1, 6.275, 17.035], [3.424, 5.83, 17.514], [5.406, 2.889, 17.536], [1.275, 0.056, 17.499], [5.856, 5.352, 18.529], [1.744, 2.526, 18.514], [3.791, 8.329, 18.56], [6.114, 7.757, 19.02], [2.026, 4.855, 19.037], [4.047, 1.96, 19.071], [4.083, 6.307, 19.681], [6.111, 3.401, 19.728], [2.0, 0.532, 19.707], [3.787, 3.941, 20.216], [5.865, 1.056, 20.173], [1.74, 6.853, 20.191], [5.442, 7.256, 21.224], [1.331, 4.392, 21.238], [3.355, 1.478, 21.284], [5.175, 4.931, 21.698], [1.047, 2.04, 21.74], [3.124, 7.82, 21.677]]}}], "notes_on_the_results": {"notes": ["the search could add or remove atoms at the chemical potentials given, as if from a reservoir, and the interface energy includes what that gained; had the two crystals been their only source, with pure elements left over, the same cells would give 2.43 J/m², or less if those elements reacted in turn"]}, "run_times": ["structure search with the learned potential PET-MAD (171 atoms): 1,136 s on 16 vCPUs (AMD EPYC).", "r²SCAN relaxation in our DFT code (171 atoms): 138 s on 16 vCPUs (AMD EPYC).", "r²SCAN single point in our DFT code (171 atoms): 493 s on 16 vCPUs (AMD EPYC)."]}